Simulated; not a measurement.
{"material": "P6₃/mcm Ti₅Si₃(0001) on I4/mcm CuAl₂(110)", "family": "joints between two conductors", "design": {"substrate": "CuAl2", "film": "Ti5Si3", "fit": 1}, "method": "One abrupt interface between two stoichiometric slabs in vacuum, at 0 K, with the film strained to the substrate. Indices are on the axes of each space group's standard setting. Each crystal was relaxed beforehand in r²SCAN+rVV10 in VASP. The learned potential PET-MAD ranked its faces and endings, and with D3 chose the arrangement, and but for magnetic metals and some other magnets set the film's thinning and inner displacements and each slab's far face, which DFT holds as they are. r²SCAN+rVV10 in our DFT code (PAW, 480 eV, dipole correction) relaxed up to 6 Å on each side of the interface, and the same atoms of each slab alone, for up to three pairs of endings. The values are those of the pair with the highest work of separation less the cost of its two cuts, which is the potential's less what the bare slabs gain in DFT.", "check_against_measurements": {"summary": "The works were compared with published values for 30 pairs. The 6 pairs of solid elements, whose values rest on estimated surface energies, were 0.27 J/m² off (root mean square), but the 24 of a metal on a carbide, nitride or boride, mostly measured as liquid drops and then raised by 28% (the median by which the solid metals' calculated surface energies exceed their liquids' measured surface tensions), were 1.3 J/m² too high on average, and their differences hardly beat predicting none (1.15 against 1.26 J/m²). The work functions of 41 faces, nearly all of elements, were 0.31 eV off, and 0.11 eV too low on average. Works between other compounds, and the distance, are unchecked. About a fifth of the library was added after this comparison: most of its magnets, ordered alloys and semimetals, every crystal of over 24 atoms, and those with Pr, Nd or a noble gas.", "properties": {"work of separation": {"bar": "missed, with an error in a change of 1.18 J/m², against a bar of 0.45 and 1.44 for predicting no change", "least_change_taken_as_resolved": "1.45 J/m²"}, "contact potential": {"bar": "missed, with an error in a change of 0.41 eV, against a bar of 0.30 and 0.82 for predicting no change", "least_change_taken_as_resolved": "0.45 eV"}}}, "warnings": ["Nothing tests how far the two crystals would react in time, or whether this interface could be grown. Other faces, endings or oxygen contents can give very different values."], "caution": "Some of these results are doubtful; see the notes after them.", "substrate": {"formula": "CuAl2", "space_group": "I4/mcm", "lattice_lengths_A": [5.99, 5.99, 4.791], "face": "(110)", "cells_in_the_ending": 1, "outer_planes_before_relaxing": "Al₂, Al at 1.3 Å, Cu₂ at 2.1 Å, Al at 2.9 Å", "on_the_relaxed_bare_face": "each element's outermost atom lies at a depth of 0.0 Å for Al and 2.1 Å for Cu", "bare_work_function_eV": 4.53}, "film": {"formula": "Ti5Si3", "space_group": "P6_3/mcm", "lattice_lengths_A": [7.44, 7.44, 5.104], "face": "(0001)", "cells_in_the_ending": 1, "outer_planes_before_relaxing": "Ti₂, Ti₃Si₃ at 1.3 Å, Ti₂ at 2.6 Å", "on_the_relaxed_bare_face": "each element's outermost atom lies at a depth of 0.0 Å for Ti and 1.2 Å for Si", "note": "The lattice lengths are the unstrained crystal's, and the bare levels the strained film's.", "bare_work_function_eV": 2.89}, "fit": "3 cells of Ti₅Si₃(0001) on 7 of CuAl₂(110), with [01-10] along [1-1-5], in 142.1 Å² and 246 atoms; the film is strained by +0.4% and −1.6% in the plane and +0.4% along its normal", "values": {"work_of_separation_J_per_m2": 3.33, "shortest_distance_across_A": 2.48, "contact_potential_eV": -1.64}, "standard_errors": {}, "definitions": {"work_of_separation_J_per_m2": "The energy to part the interface into two relaxed slabs, with the film still strained.", "shortest_distance_across_A": "The shortest distance between an atom of the substrate and one of the film.", "contact_potential_eV": "The film's work function less the substrate's, on the bare faces that join."}, "search": ["the learned potential PET-MAD, with D3's dispersion, relaxed 48 placings of 6 pairs of endings, and has a work of separation of 3.77 J/m² for this one", "CuAl₂ ends, before relaxing and in one cell of its face, in Al₂, Al at 1.3 Å, Cu₂ at 2.1 Å, Al at 2.9 Å", "Ti₅Si₃ ends, before relaxing and in one cell of its face, in Ti₂, Ti₃Si₃ at 1.3 Å, Ti₂ at 2.6 Å"], "other_endings": ["in the same DFT with Ti₅Si₃ ending in Ti, Ti₃Si₃ at 1.3 Å, Ti₂ at 2.6 Å (the cut goes through a plane of Ti₂, and leaves it partly filled, with Ti), which ranks 0.31 J/m² behind: contact potential −1.30 eV and work of separation 3.05 J/m², with a bare work function of 3.22 eV for Ti₅Si₃ and Si–Al nearest across (its joined cell's furthest atom, of Al, moved 1.93 Å; less sure, for a rearranged joined cell)", "in the same DFT with CuAl₂ ending in Al, Cu₂ at 0.8 Å, Al at 1.5 Å, Al₂ at 2.9 Å, which ranks 0.45 J/m² behind: contact potential −1.60 eV and work of separation 2.87 J/m², with a bare work function of 4.48 eV for CuAl₂ and Si–Cu nearest across (its joined cell's furthest atom, of Al, moved 2.42 Å; less sure, for a rearranged joined cell)"], "bonding": "shortest distance across 2.48 Å (Si–Al, the film's atom first); contacts within 1.17 times their covalent radii and 0.7 Å of both atoms' shortest: Si–Al 7.0 per nm² at 2.48–2.71 Å, Ti–Al 39.4 per nm² at 2.60–3.17 Å, Ti–Cu 7.0 per nm² at 2.82–3.19 Å", "structure": {"cell_A": [[-11.978, 4.236, 0.0], [-9.582, -8.471, 0.0], [0.0, 0.0, 38.4]], "symbols": "Al Cu Cu Al Al Al Al Cu Cu Al Al Al Al Cu Cu Al Al Al Al Cu Cu Al Al Al Al Cu Cu Al Al Al Al Cu Cu Al Al Al Al Cu Cu Al Al Al Al Cu Cu Al Al Al Al Cu Cu Al Al Al Al Cu Cu Al Al Al Al Cu Cu Al Al Al Al Cu Cu Al Al Al Al Cu Cu Al Al Al Al Cu Cu Al Al Al Al Cu Cu Al Al Al Al Cu Cu Al Al Al Al Cu Cu Al Al Al Al Cu Cu Al Al Al Al Cu Cu Al Al Al Al Cu Cu Al Al Al Al Cu Cu Al Al Al Ti Ti Ti Si Si Si Ti Ti Ti Ti Ti Si Si Si Ti Ti Ti Ti Ti Si Si Si Ti Ti Ti Ti Ti Si Si Si Ti Ti Ti Ti Ti Si Si Si Ti Ti Ti Ti Ti Si Si Si Ti Ti Ti Ti Ti Si Si Si Ti Ti Ti Ti Ti Si Si Si Ti Ti Ti Ti Ti Si Si Si Ti Ti Ti Ti Ti Si Si Si Ti Ti Ti Ti Ti Si Si Si Ti Ti Ti Ti Ti Si Si Si Ti Ti Ti Ti Ti Si Si Si Ti Ti Ti Ti Ti Si Si Si Ti Ti Ti Ti Ti Si Si Si Ti Ti", "substrate_atoms": 126, "positions_from_the_learned_potential_A": [[-11.98, -2.11, 7.49], [-13.18, 0.0, 7.93], [-10.78, 0.0, 7.93], [-14.37, -2.12, 8.64], [-11.98, -0.75, 10.03], [-11.98, -3.48, 10.03], [-14.37, -2.12, 11.37], [-10.78, -0.0, 12.12], [-13.18, 0.0, 12.12], [-11.98, -2.12, 12.89], [-14.39, -0.75, 14.31], [-14.36, -3.5, 14.26], [-12.24, -2.18, 15.52], [-13.22, -0.02, 16.44], [-10.79, -0.02, 16.54], [-14.23, -3.16, 18.14], [-14.4, -0.56, 18.61], [-11.9, -1.99, 18.28], [-9.59, 2.12, 7.49], [-20.36, -4.23, 7.93], [-17.97, -4.24, 7.93], [-11.98, 2.12, 8.64], [-19.17, -4.98, 10.03], [-9.58, 0.75, 10.03], [-11.98, 2.12, 11.37], [-17.97, -4.24, 12.12], [-20.36, -4.24, 12.12], [-9.58, 2.12, 12.89], [-11.97, 3.47, 14.21], [-11.97, 0.68, 14.25], [-9.48, 2.13, 15.51], [-20.31, -4.25, 16.34], [-17.92, -4.16, 16.52], [-11.92, 2.1, 16.52], [-11.89, 3.66, 18.55], [-12.0, 0.72, 18.7], [-7.19, -2.11, 7.49], [-8.39, 0.0, 7.93], [-5.99, 0.0, 7.93], [-9.58, -2.12, 8.64], [-7.19, -0.75, 10.03], [-7.19, -3.48, 10.03], [-9.58, -2.12, 11.37], [-5.99, -0.0, 12.12], [-8.38, 0.0, 12.12], [-7.19, -2.12, 12.89], [-9.56, -0.69, 14.24], [-9.63, -3.46, 14.21], [-7.17, -2.08, 15.42], [-8.39, 0.08, 16.57], [-5.99, 0.07, 16.41], [-9.59, -2.07, 16.54], [-7.18, -2.05, 18.23], [-7.36, -4.82, 18.64], [-14.38, -6.35, 7.49], [-15.57, -4.23, 7.93], [-13.18, -4.24, 7.93], [-7.19, 2.12, 8.64], [-14.38, -4.98, 10.03], [-4.79, 0.75, 10.03], [-7.19, 2.12, 11.37], [-13.18, -4.24, 12.12], [-15.57, -4.24, 12.12], [-14.37, -6.35, 12.89], [-16.75, -4.97, 14.26], [-7.19, 0.77, 14.29], [-14.35, -6.41, 15.46], [-15.53, -4.22, 16.35], [-13.17, -4.37, 16.35], [-7.16, 2.25, 16.86], [-14.34, -6.19, 18.3], [-7.25, 0.62, 18.79], [-2.4, -2.11, 7.49], [-3.59, 0.0, 7.93], [-1.2, 0.0, 7.93], [-4.79, -2.12, 8.64], [-2.4, -0.75, 10.03], [-14.37, 0.75, 10.03], [-4.79, -2.12, 11.37], [-1.2, 0.0, 12.12], [-3.59, 0.0, 12.12], [-14.37, 2.12, 12.89], [-4.8, -0.73, 14.27], [-4.8, -3.51, 14.27], [-14.4, 2.06, 15.42], [-3.56, -0.05, 16.48], [-1.19, -0.03, 16.43], [-4.82, -2.14, 16.68], [-4.85, -0.47, 18.66], [-2.45, -2.16, 18.12], [-9.59, -6.35, 7.49], [-10.78, -4.23, 7.93], [-8.38, -4.24, 7.93], [-11.98, -6.35, 8.64], [-9.58, -4.98, 10.03], [-9.58, -7.72, 10.03], [-11.98, -6.35, 11.37], [-8.38, -4.24, 12.12], [-10.78, -4.24, 12.12], [-9.58, -6.35, 12.89], [-11.97, -5.04, 14.23], [-2.39, 0.71, 14.28], [-9.69, -6.37, 15.48], [-10.83, -4.23, 16.41], [-8.45, -4.23, 16.32], [-11.95, -6.39, 16.93], [-9.67, -3.59, 18.56], [-9.76, -6.34, 18.54], [-16.77, -2.11, 7.49], [-5.99, -4.23, 7.93], [-15.57, 0.0, 7.93], [-7.19, -6.35, 8.64], [-16.77, -0.75, 10.03], [-16.77, -3.48, 10.03], [-7.19, -6.35, 11.37], [-15.57, -0.0, 12.12], [-5.99, -4.24, 12.12], [-16.77, -2.12, 12.89], [-7.2, -4.93, 14.2], [-19.13, -3.52, 14.21], [-16.62, -2.12, 15.48], [-6.07, -4.16, 16.57], [-15.65, -0.06, 16.53], [-7.23, -6.31, 16.43], [-16.87, -1.76, 18.19], [-19.09, -3.42, 18.65], [-13.5, -2.21, 30.78], [-14.08, 0.91, 30.78], [-18.38, -1.54, 30.76], [-7.19, -3.38, 30.91], [-3.85, -1.25, 30.88], [-15.72, -1.02, 30.84], [-4.93, -3.28, 29.8], [-16.09, -3.29, 29.8], [-7.5, -4.33, 28.35], [-4.52, -0.45, 28.35], [-14.64, -0.8, 28.34], [-6.65, -1.82, 28.38], [-17.19, -5.29, 28.39], [-17.24, -1.31, 28.39], [-16.1, -3.28, 27.11], [-4.91, -3.29, 27.11], [-13.51, -2.25, 25.83], [-14.11, 0.94, 25.83], [-18.33, -1.53, 25.83], [-7.18, -3.35, 25.83], [-3.84, -1.27, 25.83], [-15.73, -1.02, 25.82], [-4.91, -3.3, 24.55], [-16.09, -3.28, 24.54], [-7.49, -4.38, 23.28], [-4.54, -0.45, 23.27], [-14.61, -0.77, 23.23], [-6.66, -1.87, 23.26], [-17.19, -5.29, 23.3], [-17.21, -1.34, 23.25], [-16.09, -3.33, 21.87], [-4.86, -3.32, 21.96], [-13.5, -2.3, 20.65], [-14.1, 1.01, 20.76], [-18.21, -1.67, 20.77], [-7.1, -3.43, 20.77], [-3.85, -1.3, 20.75], [-15.73, -1.03, 20.75], [-4.88, -3.36, 19.21], [-16.44, -4.33, 19.03], [-6.32, -0.8, 30.78], [-6.9, 2.32, 30.78], [-11.19, -0.13, 30.76], [-11.98, 2.27, 30.91], [-18.23, -4.08, 30.88], [-8.54, 0.39, 30.84], [-9.72, 2.36, 29.8], [-8.9, -1.88, 29.8], [-12.29, 1.32, 28.35], [-18.89, -3.27, 28.35], [-7.45, 0.61, 28.34], [-11.45, 3.82, 28.38], [-10.0, -3.88, 28.39], [-10.05, 0.1, 28.39], [-8.92, -1.87, 27.11], [-9.7, 2.35, 27.11], [-6.32, -0.84, 25.83], [-6.92, 2.35, 25.83], [-11.14, -0.12, 25.83], [-11.97, 2.3, 25.83], [-18.21, -4.1, 25.83], [-8.55, 0.39, 25.82], [-9.72, 2.36, 24.57], [-8.91, -1.89, 24.54], [-12.28, 1.33, 23.29], [-18.89, -3.27, 23.25], [-7.45, 0.59, 23.29], [-11.46, 3.83, 23.27], [-9.99, -3.9, 23.29], [-10.04, 0.07, 23.32], [-8.93, -1.93, 21.89], [-9.74, 2.33, 22.01], [-6.43, -0.98, 20.78], [-6.86, 2.25, 20.98], [-11.28, -0.17, 21.03], [-11.91, 2.33, 20.78], [-18.22, -4.26, 20.82], [-8.63, 0.41, 20.9], [-9.55, 2.2, 18.85], [-9.57, -0.88, 18.98], [-20.69, -3.62, 30.78], [-9.29, -4.74, 30.78], [-4.0, 1.28, 30.76], [-14.37, -4.79, 30.91], [-11.04, -2.67, 30.88], [-10.93, -6.67, 30.84], [-12.11, -4.7, 29.8], [-1.72, -0.47, 29.8], [-14.69, -5.74, 28.35], [-11.7, -1.86, 28.35], [-9.85, -6.45, 28.34], [-13.84, -3.24, 28.38], [-2.81, -2.47, 28.39], [-12.45, -6.96, 28.39], [-1.73, -0.46, 27.11], [-12.1, -4.71, 27.11], [-20.7, -3.66, 25.83], [-9.32, -4.71, 25.83], [-3.96, 1.29, 25.83], [-14.37, -4.76, 25.83], [-11.03, -2.69, 25.83], [-10.94, -6.67, 25.82], [-12.11, -4.69, 24.55], [-1.73, -0.45, 24.53], [-14.69, -5.71, 23.29], [-11.7, -1.89, 23.29], [-9.88, -6.46, 23.31], [-13.86, -3.21, 23.25], [-2.8, -2.44, 23.27], [-12.47, -6.94, 23.26], [-1.76, -0.44, 21.89], [-12.15, -4.64, 21.96], [-20.76, -3.6, 20.82], [-9.25, -4.8, 20.88], [-4.09, 1.28, 20.89], [-14.36, -4.74, 20.62], [-10.99, -2.72, 20.64], [-11.03, -6.58, 20.88], [-12.07, -4.79, 19.2], [-2.33, 0.39, 19.09]], "relaxed_positions_A": [[-11.98, -2.11, 7.49], [-13.18, 0.0, 7.93], [-10.78, 0.0, 7.93], [-14.37, -2.12, 8.64], [-11.98, -0.75, 10.03], [-11.98, -3.48, 10.03], [-14.37, -2.12, 11.37], [-10.78, 0.0, 12.12], [-13.18, 0.0, 12.12], [-11.98, -2.12, 12.89], [-14.4, -0.74, 14.31], [-14.35, -3.5, 14.27], [-12.14, -2.15, 15.48], [-13.21, -0.03, 16.48], [-10.8, -0.06, 16.58], [-14.27, -3.24, 18.34], [-14.37, -0.61, 18.69], [-11.93, -2.03, 18.23], [-9.59, 2.12, 7.49], [-20.36, -4.23, 7.93], [-17.97, -4.24, 7.93], [-11.98, 2.12, 8.64], [-19.17, -4.98, 10.03], [-9.58, 0.75, 10.03], [-11.98, 2.12, 11.37], [-17.97, -4.24, 12.12], [-20.36, -4.24, 12.12], [-9.58, 2.12, 12.89], [-11.99, 3.48, 14.21], [-11.98, 0.67, 14.24], [-9.49, 2.1, 15.51], [-20.33, -4.27, 16.35], [-17.93, -4.18, 16.53], [-11.92, 2.08, 16.53], [-11.89, 3.63, 18.6], [-11.97, 0.71, 18.76], [-7.19, -2.11, 7.49], [-8.39, 0.0, 7.93], [-5.99, 0.0, 7.93], [-9.58, -2.12, 8.64], [-7.19, -0.75, 10.03], [-7.19, -3.48, 10.03], [-9.58, -2.12, 11.37], [-5.99, 0.0, 12.12], [-8.38, 0.0, 12.12], [-7.19, -2.12, 12.89], [-9.57, -0.68, 14.26], [-9.62, -3.46, 14.21], [-7.17, -2.07, 15.43], [-8.38, 0.06, 16.64], [-5.98, 0.05, 16.42], [-9.56, -2.09, 16.6], [-7.15, -2.01, 18.25], [-7.33, -4.82, 18.65], [-14.38, -6.35, 7.49], [-15.57, -4.23, 7.93], [-13.18, -4.24, 7.93], [-7.19, 2.12, 8.64], [-14.38, -4.98, 10.03], [-4.79, 0.75, 10.03], [-7.19, 2.12, 11.37], [-13.18, -4.24, 12.12], [-15.57, -4.24, 12.12], [-14.37, -6.35, 12.89], [-16.74, -4.96, 14.26], [-7.19, 0.75, 14.29], [-14.32, -6.37, 15.45], [-15.51, -4.19, 16.41], [-13.14, -4.28, 16.45], [-7.15, 2.23, 16.82], [-14.31, -6.19, 18.29], [-7.24, 0.71, 18.86], [-2.4, -2.11, 7.49], [-3.59, 0.0, 7.93], [-1.2, 0.0, 7.93], [-4.79, -2.12, 8.64], [-2.4, -0.75, 10.03], [-14.37, 0.75, 10.03], [-4.79, -2.12, 11.37], [-1.2, 0.0, 12.12], [-3.59, 0.0, 12.12], [-14.37, 2.12, 12.89], [-4.78, -0.72, 14.26], [-4.8, -3.52, 14.27], [-14.39, 2.09, 15.42], [-3.57, -0.01, 16.48], [-1.2, -0.05, 16.48], [-4.81, -2.14, 16.7], [-4.86, -0.45, 18.68], [-2.45, -2.21, 18.13], [-9.59, -6.35, 7.49], [-10.78, -4.23, 7.93], [-8.38, -4.24, 7.93], [-11.98, -6.35, 8.64], [-9.58, -4.98, 10.03], [-9.58, -7.72, 10.03], [-11.98, -6.35, 11.37], [-8.38, -4.24, 12.12], [-10.78, -4.24, 12.12], [-9.58, -6.35, 12.89], [-11.97, -5.02, 14.24], [-2.39, 0.7, 14.27], [-9.67, -6.39, 15.47], [-10.8, -4.24, 16.4], [-8.42, -4.25, 16.31], [-11.93, -6.37, 16.95], [-9.68, -3.66, 18.56], [-9.76, -6.36, 18.65], [-16.77, -2.11, 7.49], [-5.99, -4.23, 7.93], [-15.57, 0.0, 7.93], [-7.19, -6.35, 8.64], [-16.77, -0.75, 10.03], [-16.77, -3.48, 10.03], [-7.19, -6.35, 11.37], [-15.57, 0.0, 12.12], [-5.99, -4.24, 12.12], [-16.77, -2.12, 12.89], [-7.18, -4.94, 14.19], [-19.14, -3.54, 14.21], [-16.63, -2.1, 15.48], [-6.03, -4.2, 16.53], [-15.61, -0.04, 16.61], [-7.22, -6.33, 16.45], [-16.84, -1.82, 18.26], [-19.11, -3.43, 18.69], [-13.51, -2.2, 30.87], [-14.09, 0.92, 30.87], [-18.38, -1.53, 30.85], [-7.2, -3.36, 31.0], [-3.86, -1.24, 30.97], [-15.73, -1.01, 30.93], [-4.94, -3.27, 29.89], [-16.1, -3.28, 29.89], [-7.51, -4.32, 28.44], [-4.52, -0.44, 28.44], [-14.65, -0.79, 28.43], [-6.66, -1.81, 28.47], [-17.19, -5.28, 28.48], [-17.25, -1.3, 28.48], [-16.11, -3.27, 27.2], [-4.92, -3.28, 27.2], [-13.52, -2.24, 25.92], [-14.12, 0.95, 25.92], [-18.34, -1.52, 25.92], [-7.19, -3.33, 25.92], [-3.85, -1.26, 25.92], [-15.74, -1.01, 25.91], [-4.92, -3.29, 24.63], [-16.11, -3.26, 24.62], [-7.49, -4.35, 23.35], [-4.55, -0.43, 23.35], [-14.63, -0.76, 23.36], [-6.67, -1.85, 23.35], [-17.2, -5.28, 23.42], [-17.22, -1.32, 23.31], [-16.09, -3.33, 21.94], [-4.88, -3.28, 22.04], [-13.5, -2.28, 20.82], [-14.09, 0.99, 20.87], [-18.23, -1.65, 20.84], [-7.1, -3.41, 20.79], [-3.84, -1.29, 20.78], [-15.74, -1.0, 20.84], [-4.87, -3.37, 19.26], [-16.52, -4.49, 19.02], [-6.32, -0.79, 30.87], [-6.9, 2.33, 30.87], [-11.2, -0.12, 30.85], [-11.99, 2.28, 31.0], [-18.24, -4.07, 30.97], [-8.55, 0.4, 30.93], [-9.73, 2.37, 29.89], [-8.91, -1.87, 29.89], [-12.3, 1.33, 28.44], [-18.9, -3.26, 28.44], [-7.46, 0.62, 28.43], [-11.45, 3.83, 28.47], [-10.01, -3.87, 28.48], [-10.06, 0.11, 28.48], [-8.92, -1.86, 27.2], [-9.71, 2.36, 27.2], [-6.33, -0.82, 25.92], [-6.93, 2.36, 25.92], [-11.15, -0.11, 25.92], [-11.98, 2.31, 25.92], [-18.22, -4.09, 25.92], [-8.56, 0.4, 25.91], [-9.72, 2.36, 24.67], [-8.92, -1.88, 24.63], [-12.29, 1.33, 23.39], [-18.89, -3.28, 23.35], [-7.46, 0.61, 23.4], [-11.47, 3.83, 23.36], [-10.0, -3.89, 23.36], [-10.04, 0.08, 23.4], [-8.92, -1.91, 21.97], [-9.72, 2.35, 22.13], [-6.44, -0.95, 20.87], [-6.87, 2.25, 21.11], [-11.25, -0.14, 21.1], [-11.89, 2.33, 20.86], [-18.24, -4.25, 20.88], [-8.64, 0.43, 20.97], [-9.57, 2.24, 19.16], [-9.54, -0.98, 19.1], [-20.7, -3.61, 30.87], [-9.3, -4.73, 30.87], [-4.01, 1.29, 30.85], [-14.38, -4.78, 31.0], [-11.05, -2.66, 30.97], [-10.94, -6.66, 30.93], [-12.12, -4.68, 29.89], [-1.73, -0.46, 29.89], [-14.69, -5.73, 28.44], [-11.71, -1.85, 28.44], [-9.86, -6.44, 28.43], [-13.85, -3.23, 28.47], [-2.82, -2.46, 28.48], [-12.45, -6.95, 28.48], [-1.74, -0.45, 27.2], [-12.11, -4.69, 27.2], [-20.7, -3.65, 25.92], [-9.33, -4.7, 25.92], [-3.97, 1.3, 25.92], [-14.37, -4.75, 25.92], [-11.04, -2.68, 25.92], [-10.95, -6.66, 25.91], [-12.12, -4.69, 24.62], [-1.75, -0.43, 24.62], [-14.7, -5.7, 23.36], [-11.7, -1.87, 23.36], [-9.89, -6.45, 23.38], [-13.87, -3.19, 23.35], [-2.81, -2.43, 23.36], [-12.47, -6.93, 23.3], [-1.75, -0.44, 21.96], [-12.16, -4.61, 22.02], [-20.77, -3.61, 20.91], [-9.27, -4.76, 20.96], [-4.09, 1.29, 20.93], [-14.38, -4.74, 20.61], [-10.99, -2.7, 20.68], [-11.04, -6.58, 20.95], [-12.05, -4.83, 19.27], [-2.33, 0.38, 19.12]], "largest_force_eV_per_A": 0.038}, "notes_on_the_results": {"warnings": ["The joined cell has rearranged, moving an atom of Al in CuAl₂ by 2.5 Å and an atom of Ti in Ti₅Si₃ by 1.4 Å, and another search could end elsewhere."]}, "run_times": ["structure search with the learned potential PET-MAD and D3 (246 atoms): 1,517 s on 16 vCPUs (AMD EPYC).", "r²SCAN+rVV10 relaxation of a slab in our DFT code, 7 runs (120 to 246 atoms): 50 to 819 s each on 16 vCPUs (AMD EPYC, Intel Xeon).", "r²SCAN+rVV10 single point of a slab in our DFT code, 3 runs (246 atoms): 470 to 678 s each on 60 vCPUs (Intel Xeon).", "r²SCAN+rVV10 single point of a slab in our DFT code, 4 runs (120 to 126 atoms): 175 to 229 s each on 16 vCPUs (AMD EPYC)."]}